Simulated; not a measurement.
{"formula": "ZrNi4Ge2", "space_group": "P4_2/mnm", "property": "orbital make-up of the electronic states", "method": {"name": "r²SCAN, with Löwdin's projections of the states", "program": "our DFT code", "known_error": "In our tests on 61 crystals, our DFT code and VASP agreed within 0.05 eV on a centre and 1 point on a share nine times in ten, but another choice of orbitals often changes a share by 10 to 60% of itself, and typically moves a centre by 0.1 eV, or by 0.3 for an early metal's d and 0.7 for a metal's p."}, "notes": ["Our DFT code projects the states on free atoms' orbitals, made orthogonal by Löwdin's method, and our own script averages over energy, so counts and shares are approximate.", "A shell's centre is the mean energy of the middle 80% of its filled states, over all its element's atoms, and its marks are the means around their 10% and 90% points. Its count includes its share of the bonds, so a formally empty shell has one too.", "Energies are from the Fermi level, and states are counted down to −12 eV, or −17 for Zr 4d, Ge 4s and Ge 4p. A shell may have gaps between its marks, so its centre is a mean and needn't be a level. Weight in a distant band can pull a mark far out, and the centre too.", "Densities of states are of both spins, and are converged to about 5%, except beside narrow peaks and in dips. Those at the Fermi level are averaged over about 0.1 eV, so beside a steep edge they take in its tail.", "The rest of the states lies in shells that aren't named, such as most elements' outer s, or in no orbital, as between the atoms. Most metals' empty p shells aren't projected on, so their neighbours' counts and shares take in part of that weight."], "values": {"filled_shells": {"Zr 4d": {"electrons_per_atom": 3.1, "centre_eV": -2.63, "lower_mark_eV": -7.2, "upper_mark_eV": -0.3}, "Ni 3d": {"electrons_per_atom": 8.9, "centre_eV": -2.08, "lower_mark_eV": -3.9, "upper_mark_eV": -0.7}, "Ge 4s": {"electrons_per_atom": 1.4, "centre_eV": -9.83, "lower_mark_eV": -11.0, "upper_mark_eV": -5.5}, "Ge 4p": {"electrons_per_atom": 3.2, "centre_eV": -4.11, "lower_mark_eV": -6.2, "upper_mark_eV": -1.3}}, "states_at_the_fermi_level_per_eV_per_atom": 0.74, "mean_states_per_eV_per_atom_in_ranges_from_the_fermi_level": {"−1.5 to 0 eV": 1.31, "−0.3 to 0 eV": 0.75, "0 to 0.3 eV": 0.72, "0 to 1.5 eV": 0.5}, "shares_at_the_fermi_level_percent": {"Ni 3d": 62, "Zr 4d": 18, "Ge 4p": 15, "Ge 4s": 1, "the rest": 5}, "states_at_the_fermi_level_per_eV_per_atom_of_its_element": {"Zr 4d": 0.92, "Ni 3d": 0.8, "Ge 4s": 0.025, "Ge 4p": 0.38}}, "structure": {"cell": {"a": 7.003, "c": 3.758}, "sites": [["Zr", "2a", 0, 0, 0], ["Ni", "8i", 0.1506, 0.5924, 0], ["Ge", "4f", 0.2837, 0.2837, 0]], "relaxed_in": "r²SCAN", "starting_structure": "a calculated one from the Alexandria database"}, "ground_state": {"method": "r²SCAN", "program": "our DFT code", "energy_above_hull_meV_per_atom": 31, "magnetic_order": "none"}, "notes_on_the_results": {"notes": ["Within 1.5 eV of the Fermi level the density of states, per eV and atom and averaged over about 0.1 eV, is highest (2.03) at −1.05 eV. Within 1.5 eV of the Fermi level it is lowest (0.25) at +0.90 eV."]}, "run_times": {"this_property": ["Our DFT code, r²SCAN single point with density of states (14 atoms, 250 k-points, 1,800-point k-mesh for the density of states): 30 s on 16 vCPUs (AMD EPYC)."]}}